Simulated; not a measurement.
{"material": "amorphous In₃₅Sn₂₇Ge₂₃Zn₁₅ oxide", "family": "amorphous oxide semiconductors", "design": {"base": "In", "second": "Zn", "second_percent": 15, "third": "Sn", "third_percent": 27, "fourth": "Ge", "fourth_percent": 23}, "nominal_atomic_percent": {"Ge": 8.6, "In": 13.08, "O": 62.62, "Sn": 10.09, "Zn": 5.61}, "method": "One cell of this glass, which learned potentials quenched from the melt and DFT then relaxed. One cell's values scatter about the glass's. Springs kept the hot anions from pairing. So fast a quench leaves more disorder than a real glass has, and the composition may really crystallise or unmix. VASP then calculated the cells in r²SCAN+rVV10 at one k-point, without spin. A cell counts as relaxed if no force is over 0.15 eV/Å. A learned potential proposes how the ions follow a strain or a field, and directions in which it slides are pinned. That can leave one cell's modulus a fifth too high. The moduli are Voigt's averages, an upper bound. Neighbours are counted within 1.32 times the cation's usual distance to its three nearest anions, and their means are over the cations. The mean bond length averages each kind of bond's median. The formation energy is from the elements' crystals and molecules, whose runs had their own cutoff and k-meshes, with no correction. The electrons' responses are plain r²SCAN's. ε∞ is from our DFT code, by perturbation theory on a 3×3×3 mesh, with the cells as VASP had relaxed them. The ions' part of κ is VASP's, with Born charges from a finite field at one k-point. The spectrum is VASP's, of independent electrons on a 3×3×3 mesh, with the empty bands raised by HSE06's shift. Tauc's line is fitted where α is 30,000 to 200,000 per cm, and no gap is given where it ends well below the cells' lowest transitions. The index is at 633 nm, from our DFT code's ε∞, with that spectrum's dispersion.", "check_against_measurements": {"summary": "Against measurements on dense films and bulk glasses of oxides and oxynitrides, this method's mean error, and its root-mean-square error in a change, were: density 1% low and 5% (45 cases); Young's modulus 18% low and 21% (29 cases); index 1% high and 3% (34 cases); dielectric constant κ 3% low and 37% (76 cases); Tauc gap 13% low and 23% (31 cases, and 1 with no value). Over amorphous materials of all sorts, they were 1% high and 2% for 50 bond lengths, and 1% high and 13% for 53 coordination numbers. No formation energy or thermal conductivity was compared. Those cases had ε∞ from VASP's finite field at one k-point, so the index and κ with our DFT code's ε∞ haven't been compared with measurements.", "properties": {"density": {"bar": "met", "least_change_taken_as_resolved": "12%"}, "Young's modulus": {"bar": "missed, with an error in a change of 21% (23% among films), against a bar of 11% and 64% for predicting no change", "least_change_taken_as_resolved": "26%"}, "refractive index": {"bar": "missed, with an error in a change of 4.1% among films, against a bar of 3.5% and 19% for predicting no change", "least_change_taken_as_resolved": "7%"}, "dielectric constant κ": {"bar": "missed, with an error in a change of 37% (45% among films), against a bar of 15% and 90% for predicting no change", "least_change_taken_as_resolved": "57%"}, "mean bond length": {"bar": "missed, with an error in a change of 2.7% among films, against a bar of 2% and 22% for predicting no change", "least_change_taken_as_resolved": "4%"}, "mean coordination number": {"bar": "missed, with an error in a change of 13% (15% among films), against a bar of 10% and 69% for predicting no change", "least_change_taken_as_resolved": "17%"}}}, "atoms_in_the_cell": {"Ge": 9, "In": 14, "O": 65, "Sn": 10, "Zn": 6}, "density_g_per_cm3": 6.147, "youngs_modulus_gpa": 103.759, "mean_coordination": 5.205, "mean_bond_length_angstrom": 2.037, "formation_energy_ev_per_atom": -1.737, "static_dielectric_constant": 13.765, "refractive_index": 2.084, "bulk_modulus_gpa": 104.495, "shear_modulus_gpa": 38.876, "electronic_dielectric_constant": 4.128, "hse06_gap_between_levels_at_gamma_ev": 2.162, "failures": [], "structure_from_the_learned_potential": {"cubic_cell_side_angstrom": 10.962, "positions_angstrom": {"Ge": [[5.845, 2.811, 3.265], [2.693, 1.849, 3.341], [0.185, 8.551, 5.911], [7.476, 5.31, 7.977], [3.544, 7.003, 3.46], [8.407, 5.415, 0.735], [2.424, 5.489, 10.468], [10.381, 2.992, 7.311], [8.984, 2.871, 2.489]], "In": [[5.177, 5.647, 1.417], [0.321, 7.76, 0.498], [4.292, 3.36, 5.756], [9.248, 8.486, 8.515], [4.801, 4.14, 8.758], [7.394, 5.222, 4.609], [5.418, 2.012, 0.545], [6.899, 10.767, 9.082], [5.142, 10.855, 6.036], [7.296, 8.307, 0.506], [10.729, 5.719, 8.71], [7.345, 2.174, 6.247], [4.248, 9.9, 2.022], [1.262, 9.796, 3.395]], "O": [[1.422, 4.438, 0.55], [7.794, 4.319, 6.559], [10.727, 8.541, 4.172], [6.808, 0.378, 7.163], [3.272, 6.857, 5.164], [4.267, 2.358, 9.788], [6.464, 1.387, 2.315], [4.161, 5.167, 10.533], [0.093, 7.754, 9.368], [0.801, 1.891, 7.445], [3.51, 7.571, 8.245], [9.685, 9.148, 6.636], [4.95, 10.082, 9.114], [5.563, 2.918, 7.306], [2.846, 8.471, 2.759], [2.852, 0.137, 3.112], [1.671, 1.313, 9.965], [10.213, 1.567, 10.894], [8.192, 5.863, 2.431], [0.053, 4.589, 6.817], [3.465, 0.548, 7.263], [5.545, 10.013, 3.644], [1.77, 5.189, 8.921], [0.259, 6.598, 2.283], [3.125, 5.628, 2.412], [7.873, 8.69, 3.463], [3.687, 5.0, 6.936], [2.399, 7.192, 10.96], [9.519, 2.591, 5.797], [0.837, 7.22, 6.853], [2.7, 2.116, 5.104], [9.788, 10.176, 9.872], [5.126, 8.366, 0.631], [5.994, 3.773, 1.596], [9.326, 8.296, 1.228], [9.312, 1.111, 2.481], [10.26, 3.914, 3.007], [7.354, 4.141, 9.339], [6.386, 6.667, 5.641], [1.73, 9.46, 5.547], [9.266, 1.52, 8.251], [0.895, 10.307, 7.786], [0.455, 9.865, 1.431], [7.692, 10.319, 1.145], [4.118, 2.566, 2.654], [5.866, 6.006, 8.215], [2.467, 9.655, 9.841], [5.475, 4.297, 4.247], [9.253, 6.193, 4.776], [10.137, 3.692, 8.99], [5.601, 1.77, 4.906], [5.134, 8.836, 6.07], [0.593, 0.596, 4.557], [4.194, 0.31, 0.491], [7.145, 1.438, 10.313], [7.449, 8.822, 9.448], [9.802, 5.883, 10.82], [7.999, 0.445, 4.846], [8.573, 3.572, 0.85], [7.727, 3.215, 3.689], [5.258, 7.044, 3.014], [6.914, 6.239, 0.214], [8.799, 6.431, 8.123], [1.335, 4.82, 4.501], [1.465, 2.612, 2.357]], "Sn": [[4.695, 6.937, 6.697], [9.434, 7.361, 3.143], [0.026, 0.617, 9.034], [7.357, 10.714, 3.137], [4.012, 8.426, 9.957], [9.684, 10.683, 0.879], [3.454, 0.492, 9.466], [1.726, 0.482, 6.245], [8.648, 2.668, 9.902], [1.205, 4.78, 2.553]], "Zn": [[1.877, 5.597, 6.226], [6.255, 8.227, 4.481], [9.778, 0.857, 4.823], [1.159, 2.448, 0.427], [10.385, 4.627, 4.948], [1.644, 8.505, 8.325]]}}, "structure_relaxed_by_dft": {"cubic_cell_side_angstrom": 10.965, "positions_angstrom": {"Ge": [[5.845, 2.811, 3.264], [2.685, 1.846, 3.339], [0.188, 8.556, 5.908], [7.477, 5.316, 7.973], [3.55, 7.012, 3.456], [8.398, 5.408, 0.733], [2.426, 5.487, 10.478], [10.385, 2.997, 7.312], [8.986, 2.868, 2.492]], "In": [[5.179, 5.639, 1.424], [0.328, 7.765, 0.507], [4.284, 3.373, 5.746], [9.252, 8.489, 8.508], [4.796, 4.144, 8.759], [7.392, 5.229, 4.6], [5.422, 2.021, 0.541], [6.904, 10.767, 9.082], [5.132, 10.863, 6.03], [7.294, 8.305, 0.51], [10.737, 5.716, 8.721], [7.354, 2.172, 6.243], [4.255, 9.906, 2.019], [1.269, 9.799, 3.39]], "O": [[1.419, 4.435, 0.552], [7.818, 4.318, 6.553], [10.745, 8.533, 4.163], [6.781, 0.398, 7.175], [3.273, 6.878, 5.164], [4.272, 2.358, 9.776], [6.472, 1.383, 2.311], [4.166, 5.157, 10.543], [0.088, 7.749, 9.382], [0.801, 1.89, 7.45], [3.509, 7.576, 8.25], [9.678, 9.151, 6.622], [4.955, 10.086, 9.129], [5.579, 2.963, 7.287], [2.841, 8.471, 2.74], [2.86, 0.133, 3.104], [1.664, 1.3, 9.979], [10.204, 1.565, 10.898], [8.175, 5.873, 2.433], [0.068, 4.597, 6.832], [3.457, 0.541, 7.28], [5.539, 10.018, 3.654], [1.781, 5.181, 8.923], [0.255, 6.588, 2.286], [3.127, 5.621, 2.419], [7.889, 8.706, 3.481], [3.684, 5.015, 6.933], [2.401, 7.194, 0.001], [9.541, 2.604, 5.783], [0.837, 7.221, 6.855], [2.711, 2.09, 5.111], [9.795, 10.173, 9.874], [5.125, 8.369, 0.63], [6.002, 3.772, 1.596], [9.329, 8.29, 1.229], [9.329, 1.106, 2.491], [10.256, 3.929, 3.0], [7.361, 4.144, 9.342], [6.391, 6.659, 5.655], [1.739, 9.47, 5.543], [9.26, 1.519, 8.245], [0.877, 10.305, 7.781], [0.452, 9.875, 1.429], [7.694, 10.32, 1.15], [4.113, 2.568, 2.653], [5.864, 6.013, 8.224], [2.465, 9.656, 9.854], [5.469, 4.309, 4.24], [9.261, 6.191, 4.776], [10.139, 3.689, 8.999], [5.596, 1.773, 4.902], [5.158, 8.842, 6.101], [0.607, 0.602, 4.552], [4.194, 0.322, 0.495], [7.148, 1.434, 10.321], [7.454, 8.818, 9.455], [9.802, 5.876, 10.824], [8.006, 0.46, 4.85], [8.571, 3.563, 0.849], [7.728, 3.216, 3.694], [5.27, 7.057, 3.013], [6.902, 6.237, 0.21], [8.807, 6.436, 8.126], [1.358, 4.779, 4.507], [1.453, 2.611, 2.356]], "Sn": [[4.694, 6.942, 6.7], [9.434, 7.362, 3.145], [0.02, 0.619, 9.034], [7.355, 10.718, 3.148], [4.016, 8.43, 9.955], [9.682, 10.684, 0.876], [3.456, 0.492, 9.476], [1.725, 0.483, 6.253], [8.644, 2.669, 9.903], [1.2, 4.775, 2.558]], "Zn": [[1.878, 5.599, 6.224], [6.27, 8.236, 4.501], [9.792, 0.879, 4.796], [1.152, 2.451, 0.425], [10.388, 4.616, 4.961], [1.633, 8.5, 8.336]]}}, "run_times": ["r²SCAN response to a field in our DFT code, 4 runs (97 to 104 atoms): 29 to 35 s each on one H100."]}